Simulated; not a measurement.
{"step": "CH3CCHCCH2* → CH3CCHCCH* + H*", "face": "IrAl(110)", "about": "Part of a network of reactions for the thermal atomic layer deposition of IrAl on itself. The slab was cut from the crystal at rev-vdW-DF2's lattice (a = 3.006 Å), and is 6.5 Å thick, with its lowest 50% of atoms held and Al and Ir outermost. In rev-vdW-DF2 it had the lowest surface energy, by only 1 to 3%, of 8 endings of 5 low-index faces that aren't polar, each in its smallest cell, at chemical potentials midway between those of the film's equilibria with its two neighbouring solids. In rev-vdW-DF2's tests of this slab with Cl, CO and an adatom, a finer k-mesh than the energies' moved an energy of adsorption by up to 0.04 eV (2.2%), a wider cell (where the site was the same) by 0.02 eV (1.0%), and more held layers by 0.08 eV (4.1%), where the percentages are of those energies' mean size.", "method": "Plane-wave PAW DFT in our DFT code. rev-vdW-DF2 made the structures and vibrations, from starts that learned potentials proposed, and r²SCAN+rVV10, optB88-vdW and RPBE are single points on those structures. optB88-vdW is close kin to rev-vdW-DF2, so their agreement shows little, and RPBE has no dispersion, so it binds large fragments too weakly. A star marks what is adsorbed. Each fragment is alone in its cell on a clean face, where a film that grows is crowded and rough. Energies are electronic, with no zero-point energy unless they say so. The slab is Al32Ir32, with its lowest 32 atoms held, in a cell of 1.02 nm² by 22.5 Å, with a dipole correction. Its k-mesh is 2×2 shifted for structures and 3×3 for energies, which are extrapolated from a Gaussian smearing of 0.2 eV. Each energy had a search for lower electronic states. rev-vdW-DF2's also tested for a magnet, and the other methods have spin only where it found one. Wavenumbers are with the slab held still, so by the reduced mass the stretch of a bond to one of its atoms is too low, by up to about half where that atom is much the lighter. Reactants and products are each at their lowest found, and apart, from runs that aren't among those timed here. Atoms count as bonded within 1.22 times the sum of their covalent radii plus 0.1 Å, and hollows of different stacking aren't told apart.", "search": "The learned potential PET-MAD began 18 scans and 40 guesses with the bonds half made, and refined the lowest, which it also tried at 24 other places. Another learned potential climbed from 32 copies of the lowest tops. DFT tried 3 of the lowest paths, and a lower one may exist. Moves between sites and conformers are taken to be faster than the step. One calculator jumped between all these structures, which is the likely cause of any warning on its trajectory's energy.", "known_errors": ["Against 15 barriers of small molecules on Ru, Rh, Ir and NiAl, derived from measurements (three are those of functionals that match molecular beams, one of them RPBE), the mean absolute error was 0.41 eV (46% of the mean size) in rev-vdW-DF2, 0.50 (55%) in r²SCAN+rVV10, 0.35 (39%) in optB88-vdW and 0.16 (18%) in RPBE. On average rev-vdW-DF2 put the 7 from the gas 0.56 eV (77%) too low, the 5 splittings on the surface 0.29 eV (31%) too low and the 3 recombinations 0.28 eV (22%) too high. In rev-vdW-DF2, 29 differences between them of over 0.2 eV (0.87 on average) were 58% off, and 86% had the right sign. So rev-vdW-DF2 missed our pass mark (0.2 eV and 25%, with differences under 50% off and 85% right in sign). RPBE met it. Trends between faces are barely tested. No measured case had a halogen, a precursor or a large ligand, or was on Mo or a silicide.", "A random 162 steps were searched again on PET-MAD alone, about three times as hard and from another seed. In rev-vdW-DF2 its top was over 0.1 eV lower (about 14% of a typical barrier) in 24, and that much higher in 11. Only 10 of the lower ones were converged saddles that lead to the products, and those were at most 0.5 eV lower.", "As a test of the program alone, VASP made r²SCAN+rVV10 single points on the same structures for 1099 steps of smaller fragments without spin. Its barriers differed from our DFT code's by a mean 0.004 eV (0.6% of their mean size), and by at most 0.03."], "outcome": "The top is a saddle that was converged on DFT's forces, with a negative curvature along its mode. DFT relaxations from its two sides gave the structures before and after it. Those could stop at 0.05 eV/Å, so either may be a shelf and no true minimum.", "top_above_the_reactants_eV": {"rev-vdW-DF2": 0.48, "r²SCAN+rVV10": 0.48, "optB88-vdW": 0.51, "RPBE": 0.56, "range": "0.08 eV, 16% of their mean size (0.03 eV without RPBE)"}, "reaction_energy_eV": {"rev-vdW-DF2": -0.34, "r²SCAN+rVV10": -0.51, "optB88-vdW": -0.25, "RPBE": -0.24, "range": "0.27 eV, 81% of their mean size (0.26 eV without RPBE)", "signs": "agree"}, "rates": {"about": "By transition-state theory, at kT/h over the highest in free energy of the top and the two sides, with no tunnelling, diffusion or count of equivalent paths. Where two fragments meet, a constant is per site, and is to be multiplied by both coverages. The adsorbate's atoms vibrate harmonically on a rigid slab, with imaginary modes and those under 50 cm⁻¹ raised to that, which understates the entropy of what is loosely bound.", "°C": [200, 300, 400], "forward": {"rev-vdW-DF2_zero_point_change_to_the_top_eV": -0.14, "rev-vdW-DF2_prefactor_over_the_top_at_300_°C_per_s": "4.8e+12", "log10_rate_constant_per_s": {"rev-vdW-DF2": [9.0, 9.7, 10.2], "r²SCAN+rVV10": [9.0, 9.6, 10.1], "optB88-vdW": [8.6, 9.4, 9.9], "RPBE": [8.1, 9.0, 9.6], "range": [0.9, 0.7, 0.6], "range_without_RPBE": [0.4, 0.3, 0.3]}}, "backward": {"rev-vdW-DF2_zero_point_change_to_the_top_eV": 0.01, "rev-vdW-DF2_prefactor_over_the_top_at_300_°C_per_s": "8.2e+11", "log10_rate_constant_per_s": {"rev-vdW-DF2": [3.1, 4.6, 5.7], "r²SCAN+rVV10": [1.2, 3.0, 4.3], "optB88-vdW": [3.7, 5.1, 6.1], "RPBE": [3.3, 4.8, 5.8], "range": [2.5, 2.1, 1.8], "range_without_RPBE": [2.5, 2.1, 1.8]}}}, "in_rev-vdW-DF2": {"apart": {"CH3CCHCCH2*": "C to 1 Ir; C to 1 Al and 1 Ir (×2); C to 1 Al", "CH3CCHCCH*": "C to 2 Al and 1 Ir (×2); C to 1 Ir (×2)", "H*": "H to 1 Ir"}, "along_the_path": {"before": {"eV_against_the_top_on_the_structures_mesh": -0.48, "parting_C1–H2_Å": 1.09, "bonded": "C to 1 Al (×2); C to 1 Al and 1 Ir (×2)"}, "top": {"eV_against_the_top_on_the_structures_mesh": 0.0, "parting_C1–H2_Å": 1.55, "bonded": "C to 1 Al and 1 Ir (×3); H to 1 Ir"}, "after": {"eV_against_the_top_on_the_structures_mesh": -0.38, "parting_C1–H2_Å": 2.46, "bonded": "C to 1 Al and 1 Ir (×3); H to 1 Ir"}}, "at_the_top": {"bonds_to_the_slab_Å": {"C1–Al(s)": [2.12], "C1–Ir(s)": [2.31], "H2–Ir(s)": [1.67], "C4–Ir(s)": [2.0], "C4–Al(s)": [2.48], "C7–Ir(s)": [2.1], "C7–Al(s)": [2.44]}, "own_bonds_Å": {"C1–C4": 1.41, "C4–C5": 1.44, "C5–C7": 1.41, "C7–C8": 1.51}, "bader_charge_e": -1.07, "bader_charges_e": {"C1": -0.54, "C4": -0.26, "C5": -0.1, "C7": -0.29, "C8": 0.02}, "work_function_eV": {"clean": 5.22, "with_it": 4.52}, "d_band_centre_of_the_bonded_atoms_when_clean_eV": -1.69, "largest_move_of_a_slab_atom_Å": 0.25, "wavenumbers_cm-1": "870i 85 139 177 193 272 318 391 439 465 498 534 601 632 801 833 961 984 1029 1078 1126 1217 1312 1341 1389 1409 1422 1865 2885 2954 2978 3004 3013", "structure_Å": "C1 0.00 0.00 1.65; H2 0.53 -1.45 1.54; H3 -0.57 -0.14 2.58; C4 1.00 0.97 1.46; C5 1.44 2.09 2.25; H6 1.03 2.22 3.26; C7 2.40 3.02 1.82; C8 2.79 4.07 2.85; H9 2.37 5.05 2.58; H10 2.41 3.81 3.85; H11 3.88 4.19 2.88; Al(s) -1.01 0.89 0.01; Ir(s) 0.07 -1.54 -0.07; Ir(s) 1.85 0.70 -0.33; Al(s) 0.78 3.26 0.01; Ir(s) 3.36 3.14 -0.05"}}, "run_times": ["a search for a fragment's poses with the learned potential PET-MAD (75 atoms): 463 s on 16 vCPUs (Intel Xeon).", "a search for a step's saddles with the learned potential PET-MAD (75 atoms): 796 s on 16 vCPUs (Intel Xeon).", "rev-vdW-DF2 search for a saddle and its ends in our DFT code, with the learned potential PET-MAD choosing the steps, 2 runs (75 atoms): 362 to 802 s each on 16 vCPUs (Intel Xeon).", "rev-vdW-DF2 relaxation of a slab in our DFT code (64 atoms): 18 s on 16 vCPUs (AMD EPYC).", "rev-vdW-DF2 single point on a slab in our DFT code, with a search for lower electronic states, 3 runs (64 to 75 atoms): 18 to 186 s each on 16 vCPUs (AMD EPYC).", "r²SCAN+rVV10 single point on a slab in our DFT code, with a search for lower electronic states, 2 runs (64 to 75 atoms): 67 to 160 s each on 16 vCPUs (AMD EPYC, Intel Xeon).", "optB88-vdW single point on a slab in our DFT code, with a search for lower electronic states, 2 runs (64 to 75 atoms): 24 to 89 s each on 16 vCPUs (AMD EPYC, Intel Xeon).", "RPBE single point on a slab in our DFT code, with a search for lower electronic states, 2 runs (64 to 75 atoms): 18 to 27 s each on 16 vCPUs (AMD EPYC).", "searches for saddles and their ends with a learned potential, and not DFT (75 atoms): 6 s on one shared H100.", "rev-vdW-DF2 force constants of an adsorbate by finite differences in our DFT code, 2 runs (75 atoms): 331 to 349 s each on 16 vCPUs (AMD EPYC, Intel Xeon)."]}